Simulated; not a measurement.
{"formula": "ZrRuZn4", "space_group": "F-43m", "property": "orbital make-up of the electronic states", "method": {"name": "r²SCAN, with Löwdin's projections of the states", "program": "our DFT code", "known_error": "In our tests on 61 crystals, our DFT code and VASP agreed within 0.05 eV on a centre and 1 point on a share nine times in ten, but another choice of orbitals often changes a share by 10 to 60% of itself, and typically moves a centre by 0.1 eV, or by 0.3 for an early metal's d and 0.7 for a metal's p."}, "notes": ["Our DFT code projects the states on free atoms' orbitals, made orthogonal by Löwdin's method, and our own script averages over energy, so counts and shares are approximate.", "A shell's centre is the mean energy of the middle 80% of its filled states, over all its element's atoms, and its marks are the means around their 10% and 90% points. Its count includes its share of the bonds, so a formally empty shell has one too.", "In our tests against measurement (in arXiv:1505.05245 and arXiv:2007.11150), r²SCAN put the d states of Zn and Cd 1.6 to 3.2 eV too high.", "Energies are from the valence-band top, and states are counted down to −12 eV, or −17 for Zr 4d and Zn 3d. A shell may have gaps between its marks, so its centre is a mean and needn't be a level. Weight in a distant band can pull a mark far out, and the centre too.", "The shares of the highest filled and the lowest empty state are means over any states that are degenerate with them. Those within 0.3 eV can differ, since a flatter band nearby can outweigh that state.", "The remaining notes are on the crystal's structure and ground state.", "In an intermetallic compound, boride, carbide or silicide of a transition metal, the gap in r²SCAN can be too wide as well as too narrow."], "caution": "Some of these results are doubtful; see the notes after them.", "structure": {"cell": {"a": 7.018}, "sites": [["Zr", "4a", 0, 0, 0], ["Ru", "4c", 0.25, 0.25, 0.25], ["Zn", "16e", 0.6243, 0.6243, 0.6243]], "relaxed_in": "r²SCAN", "starting_structure": "a calculated one from the Alexandria database"}, "values": {"filled_shells": {"Zr 4d": {"electrons_per_atom": 3.5, "centre_eV": -2.63, "lower_mark_eV": -6.8, "upper_mark_eV": -1.2}, "Ru 4d": {"electrons_per_atom": 7.7, "centre_eV": -2.12, "lower_mark_eV": -4.0, "upper_mark_eV": -1.0}, "Zn 3d": {"electrons_per_atom": 9.9, "centre_eV": -7.9, "lower_mark_eV": -8.6, "upper_mark_eV": -7.3}}, "shares_within_0.3_eV_of_the_valence_band_top_percent": {"Ru 4d": 36, "Zr 4d": 24, "Zn 3d": 2, "the rest": 38}, "shares_within_0.3_eV_of_the_conduction_band_bottom_percent": {"Zr 4d": 70, "Ru 4d": 7, "Zn 3d": 2, "the rest": 21}, "shares_of_the_highest_filled_state_percent": {"Zr 4d": 32, "Ru 4d": 27, "Zn 3d": 1, "the rest": 40}, "shares_of_the_lowest_empty_state_percent": {"Zr 4d": 91, "Zn 3d": 3, "the rest": 7}}, "ground_state": {"method": "r²SCAN", "program": "our DFT code", "energy_above_hull_meV_per_atom": 0, "magnetic_order": "none"}, "notes_on_the_results": {"notes": ["The rest of the states lies in shells that aren't named, such as most elements' outer s, or in no orbital, as between the atoms. At the highest filled state it is so large that the named shells are a poor description. Most metals' empty p shells aren't projected on, so their neighbours' counts and shares take in part of that weight."]}, "run_times": {"this_property": ["Our DFT code, r²SCAN single point with density of states (6 atoms, 7×7×7 k-mesh, 14×14×14 k-mesh for the density of states): 25 s on 4 vCPUs (AMD EPYC)."]}}